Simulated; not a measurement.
{"formula": "FrGdZnPo3", "space_group": "Cmcm", "property": "electric field gradients and quadrupole couplings", "method": {"name": "r²SCAN+rVV10", "program": "dft", "known_error": "In our tests on 74 crystals, none a known magnet or with a U, 83 quadrupole couplings lay typically 10% from the measured ones, but small ones can be far off, and in four salts with nearly degenerate d orbitals Fe's Mössbauer splittings were mostly 1.6 to 3 times too large."}, "notes": ["The gradients are for atoms at rest. Vzz is the tensor's principal value of largest size. A coupling is the size of eQVzz/h, for the isotope's tabulated quadrupole moment Q (Stone, IAEA, INDC(NDS)-0833, 2021). A site's number counts its element's sites in the structure's order.", "Spin–orbit coupling is left out, which can move the gradients at and beside Gd and Po. In our tests it moved some heavy elements' by next to nothing, and Bi's in Bi₂Se₃ by over half.", "The gradient at Gd is less sure than the known error says: in our tests on three metals, Gd's was 0.4 to 1.6 times the measured one.", "The gradients are those of the magnetic state, whose order, uneven filling of the orbitals or slight distortion can give a site a gradient or an asymmetry that the structure's symmetry forbids. Where it makes a site's atoms differ, the largest is given. An NQR line leaves out the hyperfine field of that order, which would split it.", "The remaining notes are on the crystal's structure and ground state.", "Nearly all the compounds of Fr and Po from which the hull is built are copies of like elements' compounds, so a missing competing phase is likelier than usual.", "The ground state's band edges weren't searched for again with spin–orbit coupling, so its gap with that may be too wide. The ground state's two gaps alone don't show whether spin–orbit coupling has inverted the bands.", "Without spin–orbit coupling, the gap in r²SCAN+rVV10 of a compound of Pb, Bi or Po can be far wider than the real one, as it is in PbTe and Bi₂Te₃.", "With spin–orbit coupling a gap in r²SCAN+rVV10 is usually too narrow, unless the bands are inverted, so it needn't be nearer the real one than the gap without.", "r²SCAN+rVV10 can choose the wrong magnetic order, or give one to a crystal that really has none."], "caution": "Some of these results are doubtful; see the notes after them.", "structure": {"cell": {"a": 4.507, "b": 17.344, "c": 11.96}, "sites": [["Fr", "4c", 0, 0.2551, 0.25], ["Gd", "4a", 0, 0, 0], ["Zn", "4c", 0, 0.5408, 0.25], ["Po", "4c", 0, 0.9412, 0.25], ["Po", "8f", 0, 0.3758, 0.5561]], "relaxed_in": "r²SCAN+rVV10", "starting_structure": "a guess, made by putting other elements into another crystal's structure, with its cell estimated from like compounds, by learned potentials and a fit to DFT's volumes"}, "values": {"sites": {"Fr": {"Vzz_1e21_V_per_m2": 8.6, "asymmetry": 0.49}, "Gd": {"Vzz_1e21_V_per_m2": 4.64, "asymmetry": 0.36, "isotope": "155Gd", "quadrupole_coupling_size_MHz": 143, "highest_NQR_line_MHz": 72.8}, "Zn": {"Vzz_1e21_V_per_m2": -2.4, "asymmetry": 0.57, "Vzz_axis": "along c", "isotope": "67Zn", "quadrupole_coupling_size_MHz": 7.08, "highest_NQR_line_MHz": 2.01}, "Po1": {"Vzz_1e21_V_per_m2": 36.4, "asymmetry": 0.97}, "Po2": {"Vzz_1e21_V_per_m2": 55.6, "asymmetry": 0.04}}}, "ground_state": {"method": "r²SCAN+rVV10", "program": "dft", "energy_above_hull_meV_per_atom": 0, "magnetic_order": "antiferromagnetic"}, "notes_on_the_results": {"notes": ["We haven't compared a gradient at Fr, Po1 and Po2 with measurement, so the known error doesn't cover it.", "Where the asymmetry is near 1, Vzz's sign and axis say little."]}, "run_times": {"this_property": ["r²SCAN+rVV10 single point with electric field gradients (24 atoms, 48 k-points, spin-polarised): 7.2 min on 16 vCPUs (Intel Xeon)."]}}